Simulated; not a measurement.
{"formula": "GdScS3", "space_group": "Pnma", "property": "relaxed structure and ground state", "method": {"name": "B3LYP", "program": "dft", "in_general": "The crystal is relaxed with density functional theory in a plane-wave PAW code, using B3LYP, a hybrid functional that was fitted to molecules, with a fifth of exact exchange, with spin. DFT starts from a learned potential's guess (PET-MAD or PET-OMat) where that lies near the starting structure, and from the starting structure too where the guess goes far. A few collinear magnetic orders are tried wherever a moment survives, and the relaxation keeps the starting symmetry unless such an order lowers it. All this is at 0 K, for perfectly ordered crystals, without zero-point energy, spin–orbit coupling, a Hubbard U or long-range dispersion forces. Here r²SCAN relaxes each crystal first and searches its magnetic orders. B3LYP then relaxes it again on a coarser k-mesh, and its energy is corrected to the usual mesh by the change that r²SCAN shows between the two. In HSE06, where we tested it, that leaves an error of about 2 meV per atom in an insulator, and up to 20 in a metal. Where both functionals give a crystal no moments and a gap of over 0.15 eV, and r²SCAN shows that the coarser mesh displaces its structure, that is corrected in the same way."}, "values": {"volume_Å3_per_atom": 22.43, "density_g_per_cm3": 4.42, "formation_energy_eV_per_atom": -2.29, "band_gap_eV": 3.28, "least_direct_gap_eV": 3.3, "magnetic_order": "antiferromagnetic", "net_spin_moment_μB_per_formula_unit": 0.0, "largest_atomic_spin_moment_μB": 6.98}, "structure": {"cell": {"a": 7.084, "b": 9.692, "c": 6.532}, "sites": [["Gd", "4c", 0.0938, 0.25, 0.4624], ["Sc", "4a", 0, 0, 0], ["S", "4c", 0.4532, 0.25, 0.6387], ["S", "8d", 0.1882, 0.5694, 0.6832]], "relaxed_in": "B3LYP", "starting_structure": "a measured one from the Crystallography Open Database", "before_relaxation": {"space_group": "Pnma", "cell": {"a": 7.036, "b": 9.457, "c": 6.383}, "sites": [["Gd", "4c", 0.0985, 0.25, 0.4626], ["Sc", "4a", 0, 0, 0], ["S", "4c", 0.4553, 0.25, 0.6385], ["S", "8d", 0.1849, 0.5669, 0.6752]]}}, "measured": ["Measured at an unlisted temperature: a = 7.036 Å, b = 9.457 Å and c = 6.383 Å (Jin et al., Journal of Solid State Chemistry 182, 1075, 2009; COD 1528608). The relaxed volume is 5.6% larger. In the measured cell, the relaxed fractional coordinates put every atom within 0.07 Å of its measured place."], "notes_on_the_results": {"notes": ["Relaxed GdScS₃: space group Pnma, 20 atoms in the primitive cell, 22.43 Å³ per atom, 4.42 g/cm³", "Neighbours: Gd has 8 S (6 at 2.79 to 2.96 and 2 at 3.48 Å) [1 more S at 4.05 Å]. Sc has 6 S (2 at 2.55, 2 at 2.60 and 2 at 2.61 Å) [ScS₆ octahedron]. S1 has 2 Sc at 2.61 Å and 2 Gd at 2.79 Å. S2 has 2 Sc at 2.55 and 2.60 Å and 3 Gd (1 at 2.82, 1 at 2.96 and 1 at 3.48 Å). The shortest Gd–Sc distance is 3.77 Å.", "Formation energy: −2.290 eV per atom, from ferromagnetic hcp Gd (space group P6_3/mmc), hcp Sc (space group P6_3/mmc, ferromagnetic in the lowest state that our search found in B3LYP, unlike the real metal) and orthorhombic S₈ (space group Fddd).", "Magnetism: undecided, since the lowest states are too close to rank with confidence. One has a net moment of 3.5 μB per formula unit, and the results here are for another, which is antiferromagnetic, with no net moment. That doubt is from r²SCAN's search. Spins are parallel out to 4.50 Å, and opposed in all of the Gd–Gd pairs at 5.05 Å and in none at 5.16 Å. The spins form alternating (010) layers, 4.8 Å apart. The pairs that S bridges at over 140° are Gd–S–Gd at 6.25 Å (152°), all opposed. The moments within atomic spheres, whose radii are about 0.4 of each atom's shortest bond and so grow with it, are Gd ±6.98 μB. r²SCAN searched the magnetic orders from 13 collinear starts, and its best with opposed spins was then relaxed in B3LYP, as were parallel spins. In B3LYP it lies 0.2 meV per Gd below them, which is too little to rank them. In r²SCAN itself, the best order with opposed spins lies 0.5 meV per Gd below parallel spins.", "r²SCAN had relaxed the crystal to 21.57 Å³ per atom.", "Band gap (B3LYP): 3.28 eV, indirect, from Γ to the zone-boundary point k = (0.5, 0, 0.5). The least direct gap is 3.30 eV, at Γ. On this structure r²SCAN's gap is 2.12 eV, and direct. Here k is in the reciprocal axes of the conventional cell."]}, "run_times": {"this_calculation": ["r²SCAN single point, 12 runs (20 atoms, spin-polarised): from 22 s to 48 s (both of those: 18 k-points, light settings) on 4 vCPUs (Intel Xeon), summing to 6.2 min.", "r²SCAN single point, 13 runs (spin-polarised): from 9 s (40 atoms, 9 k-points, light settings) to 62 s (40 atoms, 8 k-points, light settings) on 16 vCPUs, summing to 5.7 min.", "r²SCAN relaxation (20 atoms, 24 k-points, spin-polarised, 5 steps): 19 s on 16 vCPUs (Intel Xeon).", "B3LYP single point, 2 runs (20 atoms, 18 k-points, spin-polarised): 45 to 54 s each on 16 vCPUs (AMD EPYC).", "PBEsol+U single point, 2 runs (20 atoms, 8 k-points, spin-polarised): 22 to 24 s each on 4 vCPUs (Intel Xeon).", "B3LYP single point, 2 runs (20 atoms, 18 k-points, spin-polarised): 2.5 to 4.0 min each on 16 vCPUs.", "B3LYP relaxation, 2 runs (20 atoms, 18 k-points, spin-polarised, 6 steps): 4.6 to 12 min each on 16 vCPUs (Intel Xeon).", "r²SCAN single point with band energies, 2 runs (20 atoms, 90 k-points, spin-polarised): 28 s (bands at 4 k-points) and 42 s (bands at 57 k-points) on 16 vCPUs (AMD EPYC).", "B3LYP single point with band energies (20 atoms, 24 k-points, bands at 3 k-points, spin-polarised): 2.7 min on 16 vCPUs (AMD EPYC).", "Together these used 9.8 vCPU-hours."]}}